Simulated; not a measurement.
{"formula": "InNpVCl6", "space_group": "P-31c", "property": "magnetic ground state among collinear orders", "method": {"name": "r²SCAN+U (U = 1 eV on Np and 1 eV on V)", "program": "dft", "known_error": "On oxides and halides with a U in our tests, it told rightly whether a magnet has a net moment or is an antiferromagnet in 158 of 184, missed measured ordered moments by 0.3 μB on average, and gave an order to 10 of 11 that really have none."}, "notes": ["The moments are spins alone, and a site's is that within a sphere whose radius is about 0.4 of its atom's shortest bond.", "The values with spin–orbit coupling rest on a further run, with no atom moved and the spins started along c. All the others leave it out. A small change in an actinide's spin doesn't show that the coupling matters little.", "The moments on neptunium are the spins alone, without the orbital moment, which opposes the spin and is usually as large or larger. The real moments on neptunium, and their order, may be quite different, or they may vanish.", "In our tests on five chlorides and bromides, the gap in r²SCAN with a U was up to 1.5 eV too narrow."], "caution": "Some of these results are doubtful; see the notes after them.", "values": {"magnetic_order": "antiferromagnetic", "kind_of_order_is_decided_in_this_method": false, "net_moment_μB_per_formula_unit": 0.0, "site_moments_μB": {"Np": [3.69, -3.69], "V": [2.5, -2.5]}, "with_spin_orbit": {"sizes_of_spin_moments_μB": {"Np": 3.57, "V": 2.5}}, "without_it_on_the_same_k_points": {"sizes_of_spin_moments_μB": {"Np": 3.69, "V": 2.5}}, "list_of_orders": [{"order": "the ground state's order (spins opposed in all of the Np–V pairs at 3.99 Å and none at 6.79 Å)", "energy_meV_per_magnetic_atom": -14.2}, {"order": "spins opposed in all of the Np–V pairs at 3.99 Å and half at 6.79 Å", "energy_meV_per_magnetic_atom": -14.1}, {"order": "Np opposed to V (spins opposed in all of the Np–V pairs at 3.99 Å and all at 6.79 Å)", "energy_meV_per_magnetic_atom": -14.1}, {"order": "spins opposed in 2/3 of the Np–V pairs at 3.99 Å and all at 6.79 Å", "energy_meV_per_magnetic_atom": -9.5}, {"order": "parallel spins", "energy_meV_per_magnetic_atom": 0}]}, "structure": {"cell": {"a": 6.864, "c": 13.742}, "sites": [["In", "2b", 0, 0, 0], ["Np", "2c", "1/3", "2/3", 0.25], ["V", "2d", "2/3", "1/3", 0.25], ["Cl", "12i", 0.028, 0.3774, 0.6435]], "relaxed_in": "r²SCAN+U (U = 1 eV on Np and 1 eV on V)", "starting_structure": "a calculated one from the Alexandria database"}, "ground_state": {"method": "r²SCAN+U", "program": "dft", "energy_above_hull_meV_per_atom": 60}, "notes_on_the_results": {"notes": ["By their coarse meshes of k-points, the list's energies can be several meV off.", "The magnetic order is undecided, since the lowest states are too close to rank with confidence. One of them has a net moment of 1.0 μB per formula unit, and the values are for another. Spins are opposed in all of the Np–V pairs at 3.96 Å. The spins form alternating (100) layers, 2.0 to 4.0 Å apart.", "This is the lowest state found from 13 collinear starts. The list's distances and energies, per Np or V atom, are from rougher runs with fewer k-points, on the structure relaxed from parallel spins. With the two compared states relaxed and with the full k-points, this state lies 15.4 meV per Np or V atom below parallel spins. The gap depends on the order: in r²SCAN+U and on the same k-points, another state, with a net moment of 1.0 μB per formula unit, has a gap that is 0.10 eV narrower. The list leaves out further states, from −9.4 up.", "The electrons with a U may settle in several states, and this is the lowest that a search found in this cell."]}}